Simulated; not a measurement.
{"what": "The passage of one Cu atom through graphene with a six-atom hole (one ring) whose 6 rim atoms each carry one F.", "series": ["Metals through graphene with a six-atom hole (one ring) whose 6 rim atoms each carry one F (the metal changes)", "Cu through openings in graphene (the opening changes)"], "method": "Plane-wave PAW DFT in our DFT code, with a smooth cutoff about 570 eV, Gaussian smearing of 0.05 eV, a dipole correction and a search for lower electronic states at each minimum and top. Structures, and every value that names no other method, are from r²SCAN+rVV10 on a shifted 2×2 k-mesh, at its own lattice constant. The values of HSE06+rVV10, rev-vdW-DF2, RPBE are single points at those structures, and not their own minima or saddles. HSE06's rVV10 has our DFT code's own fitted damping. RPBE has no dispersion. Each value under energies includes the change that r²SCAN+rVV10 gave on a shifted 4×4 k-mesh. The periodic cell is neutral, with one guest, and the sheet free-standing, with no substrate, metal film or field. Energies are static, with no zero-point or thermal terms, and with collinear spin and no spin–orbit coupling.", "search": "The learned potential PET-MAD-S 1.6 proposed the structures: it dropped the atom on up to ten spots of each face (or of one, where they're alike) and put it at 16 random places in the sheet, all within 2.3 Å of the defect's middle, and relaxed 6 ways through, of which 1 had its minima relaxed in DFT. The minima and tops given here were then relaxed in r²SCAN+rVV10, with every atom free and the cell fixed, the tops by a climbing elastic band. The atom was also dropped into the widest channel in r²SCAN+rVV10 itself. The path is the lowest over all those hops, which may be joined through copies by symmetry. Hops that looked far lower than the highest weren't climbed. No path was tried on which the atom stays behind in place of one of the sheet's, so a lower route may exist.", "lab_check": "The barriers are unchecked, as we found no measured one for a metal's passage through a known opening. Against related measurements, mostly on supported sheets or bulk crystals, r²SCAN+rVV10 missed two of our marks. Taking a top under the free atom's energy plus 0.3 eV as passable, it gave 4 of 5 reported outcomes (3 of them inferred with DFT's help), but not the only one that was blocked, Au at bilayer silica. For K on graphene it gave a binding 46% (0.46 eV) stronger, and a height just over 7% lower, than those on graphite, against marks of 25% and 7%. It met our marks on 6 bond lengths in graphene's holes (1.2% off on average; 4 are EXAFS fits of N-doped carbon powders) and on adatoms' sites and magnetism (5 of 6 right, but not Co's site).", "known_errors": "The search can miss a lower path or minimum. A second one, with other random starts and twice the effort, moved 5 of 58 random cases' barriers by over 0.1 eV: one down by 0.4 eV (53%), and four up by 8 to 14%. Another learned potential led DFT to a barrier over 0.1 eV lower in 2 of 27 (by 4 to 5%), and to such a deeper minimum in 1 of 28 (by 7% of its binding). Cells about twice as large moved 10 barriers by 0.05 eV on average (1.5% of their mean, but 45% of the smallest), and their binding energies by up to 7%, though the cases that depend most on the k-mesh weren't among them. In 4 cases VASP, on the same structures, differed by up to 0.02 eV in the barrier (at most 8%) and up to 0.13 eV in the binding energy (29% of that one).", "definitions": "A minimum counts if the guest has pulled none of the sheet's atoms from its place and lies within 3.1 Å of the defect's axis, or else only where no other was found. A landing is the lowest such one that an atom dropped from that side relaxed into, which can lie within the sheet, or at which the proposed paths stopped at over 0.5 Å from the middle on that side, if the way from there has the same top. A barrier is the path's top over that landing, so it leaves out the energy to get away again afterwards. The binding energy is the free atom's and the empty sheet's, less that of the deepest minimum that counts, which needn't lie on the path. A height is over the sheet's middle plane, as that lies about the atom. The solid metal is fcc Cu.", "empty_sheet": {"cell": "C66F6", "unstrained_lattice_constant_A": 2.455, "faces_are_alike": true, "widest_straight_channel_radius_to_the_nuclei_A": 1.74, "buckling_A": 0.48, "cell_moment_muB": {"r²SCAN+rVV10": 0.0, "HSE06+rVV10": 0.0, "rev-vdW-DF2": 0.0, "RPBE": 0.0}, "work_function_of_the_upper_face_eV": 4.32, "about": "This is the lowest form that was found from starts near the plain cut. One whose atoms have hopped to other sites could be lower.", "largest_move_as_the_opening_relaxed_A": 0.26}, "free_atom_moment_muB": {"r²SCAN+rVV10": 1.0, "HSE06+rVV10": 1.0, "rev-vdW-DF2": 1.0, "RPBE": 1.0}, "outcome": "A trap lies on the path, out of which the atom has to climb about 2.1 eV in r²SCAN+rVV10, more than the barrier from above.", "energies": {"barrier_from_above_eV": {"r²SCAN+rVV10": 0.92, "HSE06+rVV10": 1.15, "rev-vdW-DF2": 1.09, "RPBE": 1.2}, "binding_energy_eV": {"r²SCAN+rVV10": 0.7, "HSE06+rVV10": 0.28, "rev-vdW-DF2": 0.44, "RPBE": -0.08}, "top_over_the_free_atom_eV": {"r²SCAN+rVV10": 0.21, "HSE06+rVV10": 0.86, "rev-vdW-DF2": 0.64, "RPBE": 1.27}, "deepest_minimum_over_the_solid_metal_eV": {"r²SCAN+rVV10": 3.43}, "top_over_the_solid_metal_eV": {"r²SCAN+rVV10": 4.35}, "deepest_minimum_over_an_adatom_on_the_perfect_sheet_eV": {"r²SCAN+rVV10": -0.08, "HSE06+rVV10": -0.03, "rev-vdW-DF2": -0.06, "RPBE": -0.03}, "top_over_an_adatom_on_the_perfect_sheet_eV": {"r²SCAN+rVV10": 0.84, "HSE06+rVV10": 1.12, "rev-vdW-DF2": 1.02, "RPBE": 1.17}}, "agreement": {"barrier_from_above": "The 4 functionals span 0.28 eV (30% of r²SCAN+rVV10's value), and agree on the sign.", "binding_energy": "The 4 functionals span 0.78 eV (111% of r²SCAN+rVV10's value), and differ in sign.", "top_over_the_free_atom": "The 4 functionals span 1.06 eV (505% of r²SCAN+rVV10's value), and agree on the sign."}, "landing_from_above": {"height_A": 1.94, "nearest_neighbours_A": {"C": [2.0]}, "guest_hirshfeld_moment_muB": 0.64, "guest_bader_charge_e": 0.22, "largest_move_of_a_sheet_atom_A": 0.31, "cell_moment_muB": {"r²SCAN+rVV10": 1.0, "HSE06+rVV10": 1.0, "rev-vdW-DF2": 1.0, "RPBE": 1.0}, "work_function_of_the_upper_face_eV": 4.12}, "top_of_the_path": {"height_A": 0.72, "nearest_neighbours_A": {"F": [1.92, 1.92], "C": [1.93]}, "guest_hirshfeld_moment_muB": 0.29, "guest_bader_charge_e": 0.86, "largest_move_of_a_sheet_atom_A": 0.66, "cell_moment_muB": {"r²SCAN+rVV10": 1.0, "HSE06+rVV10": 1.0, "rev-vdW-DF2": 1.0, "RPBE": 1.0}, "work_function_of_the_upper_face_eV": 3.96, "energy_of_bending_the_sheet_alone_eV": 2.38}, "lower_minimum_with_an_atom_of_the_sheet_out_of_its_place": {"under_the_deepest_that_counts_eV": 1.21, "height_A": -1.28, "from_the_axis_A": 1.64, "nearest_neighbours_A": {"F": [1.75], "C": [1.83]}, "sheet_bonds_opened": ["C–F from 1.33 to 3.57 Å"]}, "path": {"about": "From above to below, in r²SCAN+rVV10, without the finer mesh. Energies count from the landing from above, and the images' include the smearing's entropy.", "steps": [{"minimum_eV": 0.0, "height_A": 1.94, "nearest_neighbours_A": {"C": [2.0]}}, {"hop": "climbed", "top_eV": 0.92, "images_height_A": [1.94, 1.68, 0.72, 0.12, -0.05, -0.26, -1.24, -1.28], "images_eV": [0.0, 0.38, 0.92, -0.44, -0.93, -1.14, -1.21, -1.21], "images_cell_moment_muB": [1.0, 1.0, 1.0, 1.0, 1.0, 1.0, 1.0, 1.0]}, {"minimum_eV": -1.21, "height_A": -1.28, "nearest_neighbours_A": {"F": [1.75], "C": [1.83]}}, {"hop": "climbed", "top_eV": 0.77, "images_height_A": [-1.28, -0.48, -0.56, -0.37, -0.24, 0.48], "images_eV": [-1.21, -1.17, -0.91, 0.77, 0.65, 0.61], "images_cell_moment_muB": [1.0, 1.0, 1.0, 1.0, 1.0, 1.0]}, {"minimum_eV": 0.61, "height_A": 0.48, "nearest_neighbours_A": {"C": [1.93, 2.09], "F": [2.05]}}, {"hop": "climbed", "top_eV": 0.91, "images_height_A": [0.48, 0.58, 0.34, 0.06, -0.71, -1.69, -1.94], "images_eV": [0.61, -0.2, -1.13, -0.81, 0.91, 0.35, 0.0], "images_cell_moment_muB": [1.0, 1.0, 1.0, 1.0, 1.0, 1.0, 1.0], "its_dips_relaxed": [{"minimum_eV": -1.18, "height_A": 0.53, "nearest_neighbours_A": {"F": [1.76], "C": [1.9]}}]}, {"minimum_eV": 0.0, "height_A": -1.94, "nearest_neighbours_A": {"C": [2.0]}}], "crosses_this_far_from_the_axis_A": 1.1}, "structures": {"about": "Cartesian positions in Å, from r²SCAN+rVV10, of the guest and of 24 of the sheet's atoms about its way.", "cell": [[14.728, 0.0, 0.0], [-7.364, 12.755, 0.0], [0.0, 0.0, 14.0]], "empty": ["C -1.23 3.56 0.01", "C 0.00 2.94 0.24", "C 2.47 -2.84 0.01", "C 2.54 -1.47 0.24", "C 2.54 1.47 -0.24", "C 3.69 0.72 -0.01", "C 1.23 3.56 0.01", "C 2.47 2.84 -0.01", "C 3.69 -0.72 0.01", "C -3.69 0.72 -0.01", "C -2.47 -2.84 0.01", "C -1.23 -3.56 -0.01", "C -3.69 -0.72 0.01", "C -2.54 -1.47 0.24", "C -2.54 1.47 -0.24", "C -2.47 2.84 -0.01", "C 0.00 -2.94 -0.24", "C 1.23 -3.56 -0.01", "F -1.50 -0.87 0.82", "F -1.50 0.87 -0.82", "F 0.00 1.74 0.82", "F 1.50 0.87 -0.82", "F 1.50 -0.87 0.82", "F 0.00 -1.74 -0.82"], "landing_from_above": ["Cu -2.33 1.35 2.06", "C -1.22 3.57 0.10", "C 0.02 2.96 0.29", "C 2.46 -2.84 -0.02", "C 2.54 -1.47 0.22", "C 2.54 1.47 -0.26", "C 3.69 0.72 -0.04", "C 1.23 3.57 0.00", "C 2.47 2.84 -0.04", "C 3.69 -0.71 -0.02", "C -3.70 0.70 0.16", "C -2.47 -2.85 0.01", "C -1.23 -3.56 -0.03", "C -3.70 -0.73 0.11", "C -2.55 -1.50 0.30", "C -2.49 1.44 0.07", "C -2.46 2.86 0.15", "C -0.01 -2.93 -0.26", "C 1.22 -3.55 -0.04", "F -1.49 -0.94 0.91", "F -1.50 0.87 -0.65", "F 0.06 1.76 0.90", "F 1.48 0.87 -0.81", "F 1.51 -0.87 0.81", "F -0.02 -1.72 -0.81"], "top_of_the_path": ["Cu -0.89 0.51 0.98", "C -1.22 3.59 0.23", "C 0.06 3.07 0.46", "C 2.47 -2.84 0.09", "C 2.57 -1.48 0.39", "C 2.52 1.48 -0.09", "C 3.68 0.72 0.05", "C 1.25 3.61 0.03", "C 2.48 2.86 0.00", "C 3.69 -0.72 0.09", "C -3.69 0.69 0.28", "C -2.50 -2.89 0.03", "C -1.24 -3.58 0.00", "C -3.72 -0.74 0.23", "C -2.63 -1.59 0.46", "C -2.44 1.41 0.24", "C -2.44 2.85 0.28", "C -0.02 -2.92 -0.09", "C 1.22 -3.55 0.05", "F -1.63 -1.22 1.36", "F -1.66 0.96 -1.04", "F 0.24 2.02 1.36", "F 1.39 0.85 -0.46", "F 1.59 -0.92 1.12", "F -0.04 -1.63 -0.46"]}, "run_times": ["relaxation with r²SCAN+rVV10 in our DFT code (2 atoms): 4 s on 8 vCPUs (AMD EPYC).", "starting structures, relaxed by the learned potential PET-MAD-S 1.6 (72 atoms): 56 s on 4 vCPUs (AMD EPYC).", "r²SCAN+rVV10 relaxations in our DFT code, with searches for lower electronic states, 18 runs (72 to 73 atoms): 125 to 360 s each on 16 vCPUs (AMD EPYC).", "a search for resting places and paths, by the learned potential PET-MAD-S 1.6 (73 atoms): 1,208 s on 8 vCPUs (Intel Xeon).", "r²SCAN+rVV10 climbing elastic band in our DFT code, with a search for lower electronic states at its top, 3 runs (73 atoms): 904 to 1,326 s each on 16 vCPUs (AMD EPYC).", "single points in our DFT code, with searches for lower electronic states, by r²SCAN+rVV10, rev-vdW-DF2, RPBE, 4 runs (1 to 73 atoms): 47 to 536 s each on 16 vCPUs (AMD EPYC).", "HSE06+rVV10 single point in our DFT code, started from r²SCAN+rVV10's, with searches for lower electronic states, 3 runs (1 to 73 atoms): 24 to 44 s each on one H200.", "single points in our DFT code, with searches for lower electronic states, by r²SCAN+rVV10 (72 atoms): 159 s on 16 vCPUs (AMD EPYC).", "HSE06+rVV10 single point in our DFT code, started from r²SCAN+rVV10's, with searches for lower electronic states (72 atoms): 44 s on one H100.", "r²SCAN+rVV10 relaxation of the solid metal in our DFT code (1 atoms): 9 s on 8 vCPUs (AMD EPYC)."]}